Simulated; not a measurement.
{"series": "Responses to fields and strains: ZrO2 with 2n La on cation sites and n anion vacancies, in a cell of 32 formula units, stress-free", "what_changes": "the number n", "about": "These values are gathered from the members' own records, and the series may have further members that aren't given here. A pair of members is compared in the methods that have both. The methods disagree on it if two put it in opposite orders, each by more than any stated margin, and it's otherwise too close to tell if one is within that margin. Signs are counted likewise. A percentage is null where the mean size is within the margin. Agreement between methods doesn't show that they're right.", "quantities": [{"quantity": "the polar phase's mean static permittivity", "methods_and_checks": ["DFT, for one domain at 0 K, from structures that the learned potential PET-MAD proposed. Each functional has its own relaxations. Against measurements, the static permittivity of stress-free cells in r²SCAN+rVV10 had errors of −31 to +145% (8 values) in HfO2 and its alloys and −11 to +27% (6 values) in ZrO2 and its alloys."], "members": [{"member": "n = 0 (Zr32O64)", "r²SCAN+rVV10": 25.0, "r²SCAN": 25.8, "PBEsol": 26.4, "LDA": 24.5, "HSE06": 24.8}, {"member": "n = 1 (Zr30La2O63)", "r²SCAN+rVV10": 26.2, "r²SCAN": 27.1, "PBEsol": 27.5, "LDA": 25.8, "HSE06": 26.2}, {"member": "n = 2 (Zr28La4O62)", "note": "In every method the polar cell lies 39 to 44% of the way from the pure phase to the tetragonal phase, so its piezoelectric constants can be far from an undistorted one's.", "r²SCAN+rVV10": 29.6, "r²SCAN": 30.6, "PBEsol": 31.5, "LDA": 35.7, "HSE06": 29.7}, {"member": "n = 3 (Zr26La6O61)", "note": "No value in r²SCAN+rVV10. It distorted past our own limits for counting it as that phase, or changed its variant."}], "agreement": {"margin": 0.3, "all methods": {"on_each_member's_sign": {"agree": 3, "disagree": 0}, "on_each_pair's_order": {"agree": 3, "disagree": 0}}, "r²SCAN against r²SCAN+rVV10": {"on_each_member's_sign": {"agree": 3, "disagree": 0}, "on_each_pair's_order": {"agree": 3, "disagree": 0}, "mean_difference": 0.9, "mean_absolute_difference_as_percent_of_the_mean_size": 3.3, "mean_absolute_difference_in_changes_between_members_as_percent_of_their_mean_size": 4.3}, "PBEsol against r²SCAN+rVV10": {"on_each_member's_sign": {"agree": 3, "disagree": 0}, "on_each_pair's_order": {"agree": 3, "disagree": 0}, "mean_difference": 1.53, "mean_absolute_difference_as_percent_of_the_mean_size": 5.7, "mean_absolute_difference_in_changes_between_members_as_percent_of_their_mean_size": 13.0}, "LDA against r²SCAN+rVV10": {"on_each_member's_sign": {"agree": 3, "disagree": 0}, "on_each_pair's_order": {"agree": 3, "disagree": 0}, "mean_difference": 1.73, "mean_absolute_difference_as_percent_of_the_mean_size": 8.7, "mean_absolute_difference_in_changes_between_members_as_percent_of_their_mean_size": 143.5}, "HSE06 against r²SCAN+rVV10": {"on_each_member's_sign": {"agree": 3, "disagree": 0}, "on_each_pair's_order": {"agree": 3, "disagree": 0}, "mean_difference": -0.0333, "mean_absolute_difference_as_percent_of_the_mean_size": 0.4, "mean_absolute_difference_in_changes_between_members_as_percent_of_their_mean_size": 6.5}}}, {"quantity": "the polar phase's e33, in C/m²", "methods_and_checks": ["DFT, for one domain at 0 K, from structures that the learned potential PET-MAD proposed. Each functional has its own relaxations. Signs are for an axis along the polarisation, as counted from the fluorite structure. This quantity wasn't checked against measurements in HfO2 or ZrO2."], "members": [{"member": "n = 0 (Zr32O64)", "r²SCAN+rVV10": -1.66, "r²SCAN": -1.48, "PBEsol": -1.56, "LDA": -1.78, "HSE06": -1.41}, {"member": "n = 1 (Zr30La2O63)", "r²SCAN+rVV10": -1.68, "r²SCAN": -1.49, "PBEsol": -1.58, "LDA": -1.83, "HSE06": -1.41}, {"member": "n = 2 (Zr28La4O62)", "note": "In every method the polar cell lies 39 to 44% of the way from the pure phase to the tetragonal phase, so its piezoelectric constants can be far from an undistorted one's.", "PBEsol": -0.3, "LDA": -0.19, "HSE06": -0.51}, {"member": "n = 3 (Zr26La6O61)", "note": "No value in r²SCAN+rVV10. It distorted past our own limits for counting it as that phase, or changed its variant."}]}, {"quantity": "the polar phase's d33 with its plane clamped, in pm/V", "methods_and_checks": ["DFT, for one domain at 0 K, from structures that the learned potential PET-MAD proposed. Each functional has its own relaxations. Signs are for an axis along the polarisation, as counted from the fluorite structure. This quantity wasn't checked against measurements in HfO2 or ZrO2."], "members": [{"member": "n = 0 (Zr32O64)", "r²SCAN+rVV10": -4.43, "r²SCAN": -3.9, "PBEsol": -4.29, "LDA": -4.76, "HSE06": -3.56}, {"member": "n = 1 (Zr30La2O63)", "r²SCAN+rVV10": -4.89, "r²SCAN": -4.28, "PBEsol": -4.71, "LDA": -5.29, "HSE06": -3.89}, {"member": "n = 2 (Zr28La4O62)", "note": "In every method the polar cell lies 39 to 44% of the way from the pure phase to the tetragonal phase, so its piezoelectric constants can be far from an undistorted one's.", "r²SCAN": -1.4, "PBEsol": -0.88, "LDA": -0.46, "HSE06": -1.41}, {"member": "n = 3 (Zr26La6O61)", "note": "No value in r²SCAN+rVV10. It distorted past our own limits for counting it as that phase, or changed its variant."}]}, {"quantity": "the tetragonal phase's mean static permittivity", "methods_and_checks": ["DFT, for one domain at 0 K, from structures that the learned potential PET-MAD proposed. Each functional has its own relaxations. Against measurements, the static permittivity of stress-free cells in r²SCAN+rVV10 had errors of −31 to +145% (8 values) in HfO2 and its alloys and −11 to +27% (6 values) in ZrO2 and its alloys."], "members": [{"member": "n = 0 (Zr32O64)", "r²SCAN+rVV10": 48.7, "r²SCAN": 56.8, "PBEsol": 51.5, "LDA": 40.2, "HSE06": 52.3}, {"member": "n = 1 (Zr30La2O63)", "note": "In HSE06 the tetragonal cell has distorted with the cell's own period, and only 72% of the Hf and Zr that could have eight bonds keep them. That can halve its permittivity. The other methods are in a less distorted form.", "r²SCAN+rVV10": 57.6, "r²SCAN": 64.6, "PBEsol": 53.4, "LDA": 40.9, "HSE06": 64.2}, {"member": "n = 2 (Zr28La4O62)", "note": "In r²SCAN and HSE06 the tetragonal cell has distorted with the cell's own period, and only 62 to 67% of the Hf and Zr that could have eight bonds keep them. That can halve its permittivity.", "r²SCAN+rVV10": 40.7, "r²SCAN": 43.1, "PBEsol": 42.4, "LDA": 33.6, "HSE06": 36.7}, {"member": "n = 3 (Zr26La6O61)", "note": "In r²SCAN+rVV10 it's nearer to the cubic phase than to the tetragonal one. In every method the tetragonal cell has distorted with the cell's own period, and only 31 to 43% of the Hf and Zr that could have eight bonds keep them. That can halve its permittivity.", "r²SCAN+rVV10": 31.4, "r²SCAN": 32.1, "PBEsol": 33.6, "LDA": 31.0, "HSE06": 30.6}], "agreement": {"margin": 0.4, "all methods": {"on_each_member's_sign": {"agree": 4, "disagree": 0}, "on_each_pair's_order": {"agree": 6, "disagree": 0}}, "r²SCAN against r²SCAN+rVV10": {"on_each_member's_sign": {"agree": 4, "disagree": 0}, "on_each_pair's_order": {"agree": 6, "disagree": 0}, "mean_difference": 4.55, "mean_absolute_difference_as_percent_of_the_mean_size": 10.2, "mean_absolute_difference_in_changes_between_members_as_percent_of_their_mean_size": 30.9}, "PBEsol against r²SCAN+rVV10": {"on_each_member's_sign": {"agree": 4, "disagree": 0}, "on_each_pair's_order": {"agree": 6, "disagree": 0}, "mean_difference": 0.625, "mean_absolute_difference_as_percent_of_the_mean_size": 6.1, "mean_absolute_difference_in_changes_between_members_as_percent_of_their_mean_size": 24.8}, "LDA against r²SCAN+rVV10": {"on_each_member's_sign": {"agree": 4, "disagree": 0}, "on_each_pair's_order": {"agree": 6, "disagree": 0}, "mean_difference": -8.18, "mean_absolute_difference_as_percent_of_the_mean_size": 18.3, "mean_absolute_difference_in_changes_between_members_as_percent_of_their_mean_size": 58.1}, "HSE06 against r²SCAN+rVV10": {"on_each_member's_sign": {"agree": 4, "disagree": 0}, "on_each_pair's_order": {"agree": 6, "disagree": 0}, "mean_difference": 1.35, "mean_absolute_difference_as_percent_of_the_mean_size": 8.4, "mean_absolute_difference_in_changes_between_members_as_percent_of_their_mean_size": 41.8}}}, {"quantity": "the monoclinic phase's mean static permittivity", "methods_and_checks": ["DFT, for one domain at 0 K, from structures that the learned potential PET-MAD proposed. Each functional has its own relaxations. Against measurements, the static permittivity of stress-free cells in r²SCAN+rVV10 had errors of −31 to +145% (8 values) in HfO2 and its alloys and −11 to +27% (6 values) in ZrO2 and its alloys."], "members": [{"member": "n = 0 (Zr32O64)", "r²SCAN+rVV10": 19.8, "r²SCAN": 20.1, "PBEsol": 20.6, "LDA": 19.5, "HSE06": 19.2}, {"member": "n = 1 (Zr30La2O63)", "r²SCAN+rVV10": 20.6, "r²SCAN": 21.1, "PBEsol": 21.5, "LDA": 20.2, "HSE06": 20.3}, {"member": "n = 2 (Zr28La4O62)", "r²SCAN+rVV10": 21.0, "r²SCAN": 21.5, "PBEsol": 21.8, "LDA": 20.4, "HSE06": 20.8}, {"member": "n = 3 (Zr26La6O61)", "r²SCAN+rVV10": 21.5, "r²SCAN": 21.8, "PBEsol": 22.1, "LDA": 21.0, "HSE06": 21.0}], "agreement": {"margin": 0.2, "all methods": {"on_each_member's_sign": {"agree": 4, "disagree": 0}, "on_each_pair's_order": {"agree": 4, "disagree": 0, "too_close_to_tell": 2}}, "r²SCAN against r²SCAN+rVV10": {"on_each_member's_sign": {"agree": 4, "disagree": 0}, "on_each_pair's_order": {"agree": 6, "disagree": 0}, "mean_difference": 0.4, "mean_absolute_difference_as_percent_of_the_mean_size": 1.9, "mean_absolute_difference_in_changes_between_members_as_percent_of_their_mean_size": 14.5}, "PBEsol against r²SCAN+rVV10": {"on_each_member's_sign": {"agree": 4, "disagree": 0}, "on_each_pair's_order": {"agree": 6, "disagree": 0}, "mean_difference": 0.775, "mean_absolute_difference_as_percent_of_the_mean_size": 3.7, "mean_absolute_difference_in_changes_between_members_as_percent_of_their_mean_size": 16.4}, "LDA against r²SCAN+rVV10": {"on_each_member's_sign": {"agree": 4, "disagree": 0}, "on_each_pair's_order": {"agree": 5, "disagree": 0, "too_close_to_tell": 1}, "mean_difference": -0.45, "mean_absolute_difference_as_percent_of_the_mean_size": 2.2, "mean_absolute_difference_in_changes_between_members_as_percent_of_their_mean_size": 18.2}, "HSE06 against r²SCAN+rVV10": {"on_each_member's_sign": {"agree": 4, "disagree": 0}, "on_each_pair's_order": {"agree": 5, "disagree": 0, "too_close_to_tell": 1}, "mean_difference": -0.4, "mean_absolute_difference_as_percent_of_the_mean_size": 1.9, "mean_absolute_difference_in_changes_between_members_as_percent_of_their_mean_size": 25.5}}}]}